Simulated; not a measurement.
{"formula": "CaSb10O10S6", "space_group": "C2/c", "property": "Bader charges", "method": {"name": "r²SCAN, with Bader's analysis of the density", "program": "our DFT code", "known_error": "In our tests on over 100 crystals, our DFT code's and VASP's mean charges of an element differed by 0.01 e in the median, and by about 0.3 e at most, in perchlorates, where our DFT code's match a calculation with all the electrons."}, "notes": ["Sites are numbered by element in the order of the structure's list, and are given only where an element's atoms differ by 0.05 e or more.", "A Bader charge is not an oxidation state: in a salt it's usually smaller, and in an alloy it also counts how the atoms share the space.", "Our own script averages the atoms' charges, and gives any maximum of the density on a bond between two like atoms of a non-metal or metalloid to those atoms.", "The values leave out spin–orbit coupling.", "The remaining notes are on the crystal's structure and ground state.", "The gap in r²SCAN is typically 20 to 30% too narrow, by our tests."], "structure": {"cell": {"a": 25.599, "b": 5.721, "c": 17.142, "beta": 117.58}, "sites": [["Ca", "4e", 0, 0.0513, 0.25], ["Sb", "8f", 0.0484, 0.4932, 0.9096], ["Sb", "8f", 0.0601, 0.056, 0.0836], ["Sb", "8f", 0.097, 0.3885, 0.7501], ["Sb", "8f", 0.1638, 0.1131, 0.4503], ["Sb", "8f", 0.2261, 0.4095, 0.1324], ["O", "8f", 0.0242, 0.1698, 0.4815], ["O", "8f", 0.0298, 0.3844, 0.1796], ["O", "8f", 0.0438, 0.1439, 0.6637], ["O", "8f", 0.0615, 0.2808, 0.8251], ["O", "8f", 0.0824, 0.2451, 0.3717], ["S", "8f", 0.1723, 0.0722, 0.3119], ["S", "8f", 0.1751, 0.2533, 0.6417], ["S", "8f", 0.2043, 0.4836, 0.9742]], "relaxed_in": "r²SCAN", "starting_structure": "a measured one from the Crystallography Open Database"}, "values": {"mean_charges_e": {"Ca": 1.66, "Sb": 1.69, "O": -1.31, "S": -0.91}, "charges_of_unlike_sites_e": {"Sb1": 1.94, "Sb2": 1.89, "Sb3": 1.9, "Sb4": 1.49, "Sb5": 1.21, "S1": -0.87, "S2": -0.96, "S3": -0.9}, "mean_basin_volumes_Å3": {"Ca": 11.8, "Sb": 22.8, "O": 14.2, "S": 29.0}}, "ground_state": {"method": "r²SCAN", "program": "our DFT code", "energy_above_hull_meV_per_atom": 0, "magnetic_order": "none"}, "run_times": {"this_property": ["Our DFT code, r²SCAN single point with Bader charges (54 atoms, 40 k-points): 48 s on 16 vCPUs (AMD EPYC)."]}}